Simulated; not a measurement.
{"formula": "Mg2GeSe4", "space_group": "Pnma", "property": "refractive index and optical absorption", "method": {"name": "r²SCAN by independent particles, moved to HSE06's gap, without excitons, local fields, phonons or spin–orbit coupling", "program": "dft", "known_error": "In our tests on 54 crystals with direct gaps over 1.2 eV, it missed the refractive index measured below the gap by 3% on average, while Abbe numbers were about a quarter too high, and absorption near the edge was often only half the measured."}, "notes": ["The onsets share the error of HSE06's gap. In our tests on 150 semiconductors to which it gave 1 to 4 eV, HSE06 missed the measured gap by 0.3 eV on average, and was up to about 1 eV too narrow in ionic ones.", "Coordinates of k are in the reciprocal axes of the conventional cell.", "The remaining notes are on the crystal's structure and ground state.", "The gap in r²SCAN is typically 20 to 30% too narrow, by our tests."], "caution": "Some of these results are doubtful; see the notes after them.", "structure": {"cell": {"a": 13.503, "b": 7.856, "c": 6.341}, "sites": [["Mg", "4a", 0, 0, 0], ["Mg", "4c", 0.2312, 0.25, 0.4968], ["Ge", "4c", 0.4116, 0.25, 0.9108], ["Se", "4c", 0.0709, 0.25, 0.748], ["Se", "4c", 0.4073, 0.25, 0.2787], ["Se", "8d", 0.168, 0.5157, 0.2458]], "relaxed_in": "r²SCAN", "starting_structure": "a calculated one from the Materials Project"}, "values": {"refractive_index_at_long_wavelengths": 2.45, "electronic_permittivity": 6.01, "refractive_index_at_589_nm": 2.62, "refractive_index_at_589_nm_by_polarisation": {"along a": 2.58, "along b": 2.55, "along c": 2.73}, "birefringence_at_long_wavelengths": 0.152, "birefringence_at_589_nm": 0.186, "abbe_number": null, "onset_of_direct_absorption_at_1_per_μm_eV": 2.84, "onset_above_band_gap_eV": 0.41, "onset_of_direct_absorption_at_10_per_μm_eV": 3.26, "direct_absorption_at_589_nm_per_μm": 0, "efficiency_of_an_ideal_solar_cell_0.5_μm_thick_by_direct_absorption_percent": 5.8}, "ground_state": {"method": "r²SCAN", "program": "dft", "energy_above_hull_meV_per_atom": 0, "magnetic_order": "none"}, "notes_on_the_results": {"notes": ["Every transition is moved up by 0.55 eV, which makes the least direct gap 2.57 eV, as in HSE06. The band gap in HSE06 is 2.43 eV, and without phonons nothing is absorbed between the two.", "The transition across r²SCAN's least direct gap, at a point near k = (0, 0, 0.3), is forbidden or nearly so: its Kane energy 2|p|²/m is under 0.01 eV. The first transition at that point whose mean Kane energy is 1 eV or more lies 1.07 eV higher.", "Some polarisation reaches 1 per μm at 2.80 eV, and at 3.02 eV all of them do, a spread of 0.22 eV. By axis, it is first reached at 2.85 eV along a, 2.80 eV along b and 3.02 eV along c.", "Up to 10 eV, the mean ε₂, smoothed, has a peak of 9.8 at 6.1 eV.", "The mean index rises by 0.1638 from 656 to 486 nm, for an Abbe number of 9.9, which doesn't count, since the crystal absorbs at or near those wavelengths.", "Sunlight (AM1.5G) offers 7.1 mA/cm² above the band gap of 2.43 eV, of which a film 500 nm thick on a mirror, with no reflection at its front, absorbs 3.0 by direct transitions. With only the radiative loss of a perfect absorber with that gap, a film's efficiency would be 5.8%.", "Spin–orbit coupling, which is left out, narrows the band gap by 0.07 eV, and may move the onsets by as much.", "The remaining notes are on the crystal's structure and ground state.", "Learned potentials relaxed some other structures of this formula and put them higher, and DFT didn't calculate them, so one may still be lower."]}, "run_times": {"this_property": ["HSE06 single point with band energies (28 atoms, 18 k-points, bands at 1 k-point): 41 s on 32 vCPUs (AMD EPYC).", "r²SCAN single point with independent-particle optics (28 atoms, 24 k-points, 123 empty bands): 13 min on 16 vCPUs (AMD EPYC).", "r²SCAN single point with independent-particle optics (28 atoms, 24 k-points, 1 k-point for the optics, 48 empty bands): 39 s on 4 vCPUs (AMD EPYC).", "Together these used 3.8 vCPU-hours."]}}